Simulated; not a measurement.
{"step": "Ti(N(CH3)2)3(Cp)* → Ti(N(CH3)2)3* + (Cp)*", "covered_by": "I*, 8 in the cell, or 4.4 a nm²", "abbreviations": {"Cp": "cyclopentadienyl, C5H5"}, "face": "C54-TiSi₂(111)", "about": "Part of a network of reactions for the thermal atomic layer deposition of TiSi2 on itself. The slab was cut from the crystal at rev-vdW-DF2's lattice (a = 4.805, b = 8.267, c = 8.541 Å), and is 6.9 Å thick, with its lowest 42% of atoms held and Si outermost. In rev-vdW-DF2 it had the lowest surface energy of 26 endings of 9 low-index faces that aren't polar, each in its smallest cell, at chemical potentials midway between those of the film's equilibria with its two neighbouring solids. In rev-vdW-DF2's tests of this slab with Cl, CO and an adatom, a finer k-mesh than the energies' moved an energy of adsorption by up to 0.01 eV (1.1%), a wider cell (where the site was the same) by 0.006 eV (0.5%), and more held layers by 0.04 eV (3.5%), where the percentages are of those energies' mean size. The film is taken to be this form of the crystal, though it may grow in another, or be amorphous.", "method": "Plane-wave PAW DFT in our DFT code. rev-vdW-DF2 made the structures and vibrations, from starts that learned potentials proposed, and r²SCAN+rVV10, optB88-vdW and RPBE are single points on those structures. optB88-vdW is close kin to rev-vdW-DF2, so their agreement shows little. RPBE has no dispersion, so it binds large fragments too weakly, to the slab and to each other. A star marks what is adsorbed. Energies are electronic, with no zero-point energy unless they say so. PET-MAD ran with D3 dispersion. The slab is Ti32Si64, with its lowest 40 atoms held, in a cell of 1.82 nm² by 30 Å, with a dipole correction. Its k-mesh is 2×2 shifted for structures and 2×2 shifted for energies, which are extrapolated from a Gaussian smearing of 0.2 eV. Each energy had a search for lower electronic states. rev-vdW-DF2's also tested for a magnet, and the other methods have spin only where it found one. In a bond or a structure the slab's atoms are marked (s) and the layer's (l), and z is from the slab's highest atom under the layer alone. Atoms count as bonded within 1.22 times the sum of their covalent radii plus 0.1 Å, and hollows of different stacking aren't told apart. Wavenumbers are with the slab held still, so by the reduced mass the stretch of a bond to one of its atoms is too low, by up to about half where that atom is much the lighter. The layer is held still too, so the stretch of a heavy atom's bond to one of its light atoms can be several times too low. The layer's copies are spectators, and whatever the equation names is added to them. Every structure has that same count, which stay whole on the slab but are arranged anew, and its energy is taken against the layer alone, as its own search arranged it, which needn't be the lowest way. What is added can squeeze the spectators into the rest of a small cell, which can cost more than on a wide face at this coverage. Only a metal atom that is added, bare or in a complex, may bond to spectators, and not if one of its ligands is their like. Any other bond to one counts as another species, and so as another step. Whether such a layer would form, or last at a process's temperature, isn't tested here. Each reactant and product is at its lowest found, in a cell of its own with the whole layer. But Ti(N(CH3)2)3(Cp)* was sought by landing the free molecule, so a lower form may lie behind a barrier. A path may pass through such a form, and the values still count from the given one.", "the_layer_alone_in_rev-vdW-DF2": {"copies_by_their_bonds": {"I to 1 Si and 1 Ti": 8}}, "search": "The learned potential PET-MAD began 32 scans, tried tops in 144 further arrangements of the spectators, and refined the lowest. DFT tried 2 of its lowest paths, and a lower one may exist. Moves between sites, of the spectators too, are taken to be faster than the step.", "known_errors": ["Against 15 barriers of small molecules on Ru, Rh, Ir and NiAl, derived from measurements (three are those of functionals that match molecular beams, one of them RPBE), the mean absolute error was 0.41 eV (46% of the mean size) in rev-vdW-DF2, 0.50 (55%) in r²SCAN+rVV10, 0.35 (39%) in optB88-vdW and 0.16 (18%) in RPBE. On average rev-vdW-DF2 put the 7 from the gas 0.56 eV (77%) too low, the 5 splittings on the surface 0.29 eV (31%) too low and the 3 recombinations 0.28 eV (22%) too high. In rev-vdW-DF2, 29 differences between them of over 0.2 eV (0.87 on average) were 58% off, and 86% had the right sign. So rev-vdW-DF2 missed our pass mark (0.2 eV and 25%, with differences under 50% off and 85% right in sign). RPBE met it. Trends between faces are barely tested. No measured case had a halogen, a precursor or a large ligand, or was on Mo or a silicide.", "In all 26 whole reactions that were checked against tabulated enthalpies (of metal halides, carbonyls and RuO₄), all four methods put the way from the gaseous precursor to the film too far uphill, by a mean 1.6 to 1.9 eV a molecule (47% to 57% of the mean size). Their spread doesn't show this error, and how it's shared among the steps is unknown.", "That check is of clean faces. Among spectators only two values were checked, water's binding among O on Ru and CO's barrier to burning among O on Rh (with 0.44 of a layer, against the measured 0.5), and the mean absolute error was 0.18 eV (20% of the mean size) in rev-vdW-DF2, 0.33 (37%) in r²SCAN+rVV10, 0.18 (21%) in optB88-vdW and 0.27 (30%) in RPBE. These are too few for a pass.", "A lower arrangement may exist. A fragment that is no step's reactant has seldom had such a start.", "Of 161 random states and tops on covered faces, a search twice as long from another seed found one lower by over 0.1 eV for 29 (18%), by 1.12 eV at most, and only a higher one for 25. It found one for 1 of the 2 that had none.", "In 14 random cases with no spin in the narrower cells, VASP's r²SCAN+rVV10 gave the saddles' heights over their two ends within 0.008 eV of this program's on average (1.0% of their mean size), and 0.04 eV at worst."], "outcome": "On the lowest proposed path DFT couldn't converge this step's saddle, so the barrier is only an estimate, which may be too high or too low. The top is no stationary point: DFT relaxed it with its reacting coordinates held where PET-MAD's path was highest, and with springs on any other bond within the adsorbate that was about to part. ", "top_above_the_reactants_eV": {"clean": {"rev-vdW-DF2": 1.17, "r²SCAN+rVV10": 1.27, "optB88-vdW": 1.17, "RPBE": 1.32}}, "top_above_the_free_molecule_eV": {"clean": {"rev-vdW-DF2": -0.07, "r²SCAN+rVV10": -0.09, "optB88-vdW": -0.21, "RPBE": 1.8}}, "in_rev-vdW-DF2": {"apart": {"Ti(N(CH3)2)3(Cp)*": "it lies clear of the slab"}, "at_the_top": {"bonds_to_the_slab_Å": {"C33–Si(s)": [2.04]}, "own_bonds_Å": {"Ti1–N6": 1.88, "C2–N6": 1.45, "N6–C7": 1.46, "Ti1–N15": 1.89, "C11–N15": 1.45, "N15–C16": 1.46, "Ti1–N24": 1.91, "C20–N24": 1.45, "N24–C25": 1.46, "C29–C31": 1.38, "C31–C33": 1.47, "C33–C35": 1.48, "C29–C37": 1.44, "C35–C37": 1.38}, "bader_charge_e": 0.04, "bader_charges_e": {"Ti1": 1.84, "C2": 0.35, "N6": -1.08, "C7": 0.29, "C11": 0.35, "N15": -1.08, "C16": 0.32, "C20": 0.32, "N24": -1.09, "C25": 0.34, "C29": -0.04, "C31": -0.07, "C33": -0.5, "C35": -0.2, "C37": -0.03}, "work_function_eV": {"the_layer_alone": 4.77, "with_it": 4.2}, "to_the_nearest_spectators_Å": ["Ti1–I(l) 3.25", "H3–I(l) 2.96", "H26–I(l) 3.04", "H22–I(l) 3.14"]}}, "notes": ["Ti(N(CH3)2)3(Cp)* is bound differently on the clean face (N to 1 Si), so the two faces' values are of unlike states.", "The two faces' tops are bound in unlike ways, so their difference includes a change of path.", "In RPBE the reactant lies above the free molecule at this structure, so barriers and rates from that state mean little there."], "notes_on_the_results": {"doubts": ["Another path has a saddle in rev-vdW-DF2, at +1.01 eV from this top."]}, "run_times": ["a search for a fragment's layers with the learned potential PET-MAD (116 atoms): 2,469 s on 16 vCPUs (AMD EPYC).", "anneals by molecular dynamics, and relaxations with a learned potential, and not DFT (104 atoms): 116 s on one shared H100.", "relaxations with a learned potential, and not DFT (104 atoms): 1 s on one shared H100.", "rev-vdW-DF2 relaxation of a slab in our DFT code, 5 runs (104 atoms): 99 to 500 s each on 16 vCPUs (AMD EPYC, Intel Xeon).", "rev-vdW-DF2 single point on a slab in our DFT code, with a search for lower electronic states, 4 runs (104 to 142 atoms): 50 to 400 s each on 16 vCPUs (AMD EPYC, Intel Xeon).", "a search for a fragment's poses with the learned potential PET-MAD (134 atoms): 1,696 s on 16 vCPUs (AMD EPYC).", "a search for a step's saddles with the learned potential PET-MAD, 2 runs (134 to 142 atoms): 4,069 to 5,223 s each on 16 vCPUs (AMD EPYC, Intel Xeon).", "a search for a fragment's poses among spectators with the learned potential PET-MAD (142 atoms): 618 s on 16 vCPUs (AMD EPYC).", "rev-vdW-DF2 search for a saddle and its ends in our DFT code, with the learned potential PET-MAD choosing the steps (142 atoms): 13,924 s on 16 vCPUs (Intel Xeon).", "r²SCAN+rVV10 single point on a slab in our DFT code, with a search for lower electronic states, 2 runs (104 to 142 atoms): 124 to 152 s each on 16 vCPUs (AMD EPYC).", "optB88-vdW single point on a slab in our DFT code, with a search for lower electronic states, 2 runs (104 to 142 atoms): 45 to 60 s each on 16 vCPUs (AMD EPYC).", "RPBE single point on a slab in our DFT code, with a search for lower electronic states, 2 runs (104 to 142 atoms): 48 to 74 s each on 16 vCPUs (AMD EPYC, Intel Xeon).", "rev-vdW-DF2 force constants of an adsorbate by finite differences in our DFT code, 7 runs (142 atoms): 797 to 1,465 s each on 16 vCPUs (AMD EPYC, Intel Xeon)."]}